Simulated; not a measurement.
{"formula": "KTlW2O8", "space_group": "C2/c", "property": "relaxed structure and formation energy", "method": {"name": "r²SCAN", "program": "our DFT code", "known_error": "On oxides and halides in our tests, it missed measured formation enthalpies by 0.07 eV per atom and volumes by 1% on average. Its competing phases and elements may have used any of our builds. Put on one zero, their energies agreed within 0.13 meV per atom in nine of ten, but about one magnetic run in fifty ended in another state."}, "notes": ["A learned potential took the relaxation's first steps, and DFT finished it. No distortion of lower symmetry was looked for, except any that an order of spins or orbitals brings, so the crystal may be unstable against one.", "The values with spin–orbit coupling rest on a further run, with no atom moved. All the others leave it out. In our tests on six compounds, our DFT code and VASP differed by 0.01 eV per atom on average in the coupling's effect on the formation energy.", "The hull is built from a list of measured and predicted phases of these elements, in the same method. Most of those were relaxed by a learned potential and then loosely by DFT, which in a few left the potential's cell as it was.", "In our tests the cohesive energies of 22 transition metals missed by 0.4 eV per atom on average, and a compound carries its elements' errors in proportion.", "Without spin–orbit coupling, which lowers free atoms of Tl, Pb, Bi and Po, the cohesive energy is too high.", "A label such as O1 counts that element's sites, in the structure's order.", "The formation energy is relative to bcc K, hcp Tl, bcc W and O₂ molecules.", "Our list of phases has no other structure of this formula, so none was compared.", "The gap in r²SCAN is typically 20 to 30% too narrow, by our tests."], "structure": {"cell": {"a": 10.969, "b": 10.332, "c": 7.471, "beta": 131.31}, "sites": [["K", "4e", 0, 0.2082, 0.25], ["Tl", "4e", 0, 0.7718, 0.25], ["W", "8f", 0.1994, 0.4988, 0.2299], ["O", "8f", 0.0133, 0.3904, 0.9614], ["O", "8f", 0.1375, 0.099, 0.6923], ["O", "8f", 0.1901, 0.4334, 0.444], ["O", "8f", 0.2038, 0.1504, 0.1245]], "relaxed_in": "r²SCAN", "before_relaxation": {"source": "a guess, made by putting other elements into another crystal's structure, and relaxing or resizing it with learned potentials", "space_group": "C2/c", "cell": {"a": 10.896, "b": 10.343, "c": 7.463, "beta": 130.86}, "sites": [["K", "4e", 0, 0.2058, 0.25], ["Tl", "4e", 0, 0.7719, 0.25], ["W", "8f", 0.1992, 0.4997, 0.2288], ["O", "8f", 0.0136, 0.3912, 0.9603], ["O", "8f", 0.1359, 0.0963, 0.6949], ["O", "8f", 0.1895, 0.4322, 0.4415], ["O", "8f", 0.205, 0.1506, 0.1258]]}}, "values": {"formation_energy_eV_per_atom": -2.047, "energy_above_hull_meV_per_atom": 0, "cohesive_energy_eV_per_atom": 5.51, "band_gap_eV": 2.56, "gap_is_direct": false, "least_direct_gap_eV": 2.64, "density_g_per_cm3": 7.72, "volume_Å3_per_atom": 13.25, "magnetic_order": "none", "formation_energy_with_spin_orbit_eV_per_atom": -2.028, "band_gap_with_spin_orbit_eV": 2.55, "least_direct_gap_with_spin_orbit_eV": 2.64, "dimensions_of_bonding": 3, "is_polar": false, "nearest_neighbours_Å": {"W–O": 1.78, "Tl–O": 2.24, "K–O": 2.81}, "neighbours": {"K": "10 O (4 at 2.81, 4 at 2.94 and 2 at 3.00 Å)", "Tl": "8 O (6 at 2.24 to 2.28 and 2 at 3.00 Å) [distorted TlO₆ trigonal prism]", "W": "6 O at 1.78 to 2.19 Å [WO₆ octahedron, uneven bonds, angles 72 to 103°]", "O1": "2 W at 2.01 and 2.10 Å, 1 Tl at 2.24 Å and 1 K at 2.94 Å", "O2": "1 W at 1.78 Å, 1 Tl at 2.26 Å (W–O–Tl 158°) and 1 K at 2.81 Å", "O3": "2 W at 1.80 and 2.19 Å (139° apart) and 2 K at 2.81 and 2.94 Å", "O4": "1 W at 1.80 Å, 2 Tl at 2.28 and 3.00 Å and 1 K at 3.00 Å"}, "shortest_distances_of_other_pairs_Å": {"W–W": 3.33, "Tl–W": 3.63, "K–W": 3.69, "K–Tl": 3.74}, "lowest_mixture_of_other_formulas": [{"formula": "K2W4O13", "space_group": "P1", "share_of_atoms": 0.792, "formation_energy_eV_per_atom": -2.369, "structure_is_from": "the Materials Project"}, {"formula": "Tl2O3", "space_group": "Ia-3", "share_of_atoms": 0.208, "formation_energy_eV_per_atom": -0.783, "structure_is_from": "the Materials Project"}], "energy_above_that_mixture_meV_per_atom": -9}, "notes_on_the_results": {"notes": ["Through its 8 O, Tl shares edges with 2 Tl and 2 W, and corners with 6 W. Through its 6 O, W shares edges with 1 Tl and 1 W, and corners with 3 Tl and 2 W (W–O–W 139°). That count leaves out K.", "The relaxed crystal is itself among the listed phases, one built by analogy.", "No moments survive from a start with parallel spins.", "The band gap is indirect, from a point near k = (0, 0.75, 0) to a point near k = (0, 0.44, 0). At their nearest, the two edges' k-points lie 0.19 Å⁻¹ apart. The least direct gap lies at a point near k = (0, 0.59, 0). Here k is in the reciprocal axes of the conventional cell."]}, "run_times": {"relaxation_and_ground_state": ["The learned potential PET-MAD, first guess at the structure, which DFT may not use (24 atoms): 19 s on 4 vCPUs (AMD EPYC).", "Our DFT code, r²SCAN single point, 2 runs (24 atoms, 3×3×3 k-mesh): 15 s and 16 s (spin-polarised) on 4 vCPUs (Intel Xeon).", "Our DFT code, r²SCAN single point (24 atoms, 5×5×5 k-mesh): 10 s on 16 vCPUs (Intel Xeon).", "Our DFT code, r²SCAN relaxation (24 atoms, 3×3×3 k-mesh, 7 steps): 5 s on 16 vCPUs (AMD EPYC).", "Our DFT code, r²SCAN single point with band energies, 2 runs (24 atoms, 3×3×3 k-mesh): 3 s (bands at 27 k-points) and 16 s (bands at 77 k-points) on 16 vCPUs.", "Our DFT code, r²SCAN+SOC single point with band energies (24 atoms, 3×3×3 k-mesh, bands at 15 k-points): 12 s on 16 vCPUs (AMD EPYC).", "Together these used 16 vCPU-minutes."]}}